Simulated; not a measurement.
{"formula": "LiErSn", "space_group": "P6_3mc", "property": "band gap", "method": {"name": "HSE06, without phonons or spin–orbit coupling", "program": "our DFT code", "known_error": "In our tests HSE06 closed several narrow gaps, of up to 0.3 eV, and an optical one of 0.75 eV. A zero can also be false where the real crystal has a lower symmetry."}, "notes": ["The remaining notes are on the crystal's structure and ground state.", "Er is calculated as trivalent, with its 4f electrons held in the core, so their moment and levels are left out. Its PAW file is pslibrary's, regenerated with an added f projector that was set by agreement with VASP.", "The ground state's values with spin–orbit coupling are our DFT code's without it, plus the changes that VASP finds in r²SCAN, since our DFT code can't add it with our PAW files that hold 4f electrons in the core."], "structure": {"cell": {"a": 9.275, "c": 7.241}, "sites": [["Li", "2b", "1/3", "2/3", 0], ["Li", "6c", 0.1668, 0.8332, 0.3854], ["Er", "2a", 0, 0, 0.1755], ["Er", "6c", 0.4886, 0.5114, 0.6815], ["Sn", "2b", "1/3", "2/3", 0.417], ["Sn", "6c", 0.1667, 0.8333, 0.9445]], "relaxed_in": "r²SCAN", "starting_structure": "a calculated one from the Materials Project"}, "values": {"band_gap_eV": 0.0}, "ground_state": {"method": "r²SCAN", "program": "our DFT code", "energy_above_hull_meV_per_atom": 0, "band_gap_eV": 0.0, "band_gap_with_spin_orbit_eV": 0.0, "magnetic_order_without_4f_moments": "none"}, "run_times": {"this_property": ["Our DFT code, HSE06 single point with band energies (24 atoms, 36 k-points, bands at 4 k-points): 4.3 min on 32 vCPUs (AMD EPYC)."]}}